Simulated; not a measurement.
{"formula": "TlTaI6", "space_group": "C2/c", "property": "orbital make-up of the electronic states", "method": {"name": "r²SCAN+rVV10, with Löwdin's projections of the states", "program": "our DFT code", "known_error": "In our tests on 61 crystals, our DFT code and VASP agreed within 0.05 eV on a centre and 1 point on a share nine times in ten, but another choice of orbitals often changes a share by 10 to 60% of itself, and typically moves a centre by 0.1 eV, or by 0.3 for an early metal's d and 0.7 for a metal's p."}, "notes": ["Our DFT code projects the states on free atoms' orbitals, made orthogonal by Löwdin's method, and our own script averages over energy, so counts and shares are approximate.", "A shell's centre is the mean energy of the middle 80% of its filled states, over all its element's atoms, and its marks are the means around their 10% and 90% points. Its count includes its share of the bonds, so a formally empty shell has one too.", "Energies are from the valence-band top, and states are counted down to −17 eV. A shell may have gaps between its marks, so its centre is a mean and needn't be a level. Weight in a distant band can pull a mark far out, and the centre too.", "The shares of the highest filled and the lowest empty state are means over any states that are degenerate with them. Those within 0.3 eV can differ, since a flatter band nearby can outweigh that state.", "The rest of the states lies in shells that aren't named, such as most elements' outer s, or in no orbital, as between the atoms. Most metals' empty p shells aren't projected on, so their neighbours' counts and shares take in part of that weight.", "These states are calculated without spin–orbit coupling, which would split I 5p, Ta 5d and Tl 6p.", "The remaining notes are on the crystal's structure and ground state.", "With spin–orbit coupling a gap in r²SCAN+rVV10 is usually too narrow, so it needn't be nearer the real one than the gap without."], "caution": "The crystal's structure or ground state is in some doubt; see the notes after the results.", "values": {"filled_shells": {"Tl 6s": {"electrons_per_atom": 2.0, "centre_eV": -4.19, "lower_mark_eV": -5.2, "upper_mark_eV": -1.1}, "Tl 6p": {"electrons_per_atom": 1.0, "centre_eV": null, "lower_mark_eV": null, "upper_mark_eV": -0.9}, "Ta 5d": {"electrons_per_atom": 3.6, "centre_eV": null, "lower_mark_eV": null, "upper_mark_eV": -1.5}, "I 5p": {"electrons_per_atom": 5.2, "centre_eV": -1.82, "lower_mark_eV": -3.6, "upper_mark_eV": -0.4}}, "shares_within_0.3_eV_of_the_valence_band_top_percent": {"I 5p": 96, "Tl 6s": 2, "Ta 5d": 1, "Tl 6p": 1, "the rest": 1}, "shares_within_0.3_eV_of_the_conduction_band_bottom_percent": {"Ta 5d": 71, "I 5p": 22, "Tl 6p": 4, "the rest": 2}, "shares_of_the_highest_filled_state_percent": {"I 5p": 96, "Tl 6s": 2, "Tl 6p": 1, "Ta 5d": 1, "the rest": 1}, "shares_of_the_lowest_empty_state_percent": {"Ta 5d": 76, "I 5p": 13, "Tl 6p": 9, "the rest": 2}}, "structure": {"cell": {"a": 11.004, "b": 9.453, "c": 12.118, "beta": 95.02}, "sites": [["Tl", "4e", 0, 0.5255, 0.25], ["Ta", "4c", 0.25, 0.25, 0], ["I", "8f", 0.0221, 0.1684, 0.9147], ["I", "8f", 0.1834, 0.2131, 0.2132], ["I", "8f", 0.1794, 0.4707, 0.5007]], "relaxed_in": "r²SCAN+rVV10", "starting_structure": "a calculated one from the Alexandria database"}, "ground_state": {"method": "r²SCAN+rVV10", "program": "our DFT code", "energy_above_hull_meV_per_atom": 0, "magnetic_order": "none"}, "notes_on_the_results": {"notes": ["Part of Tl 6p lies far down, among the s bands, which pull its lower mark down to −12.3 eV, and can pull its centre too, which comes out at −4.30 eV, so neither is given as a value.", "Part of Ta 5d lies far down, among the s bands, which pull its lower mark down to −7.6 eV, and can pull its centre too, which comes out at −2.94 eV, so neither is given as a value.", "The remaining notes are on the crystal's structure and ground state.", "At its size, the gap in r²SCAN+rVV10 is typically 20 to 40% too narrow, by our tests, and can be under half the real one."]}, "run_times": {"this_property": ["Our DFT code, r²SCAN+rVV10 single point with density of states (16 atoms, 48 k-points, 320-point k-mesh for the density of states): 1.7 min on 16 vCPUs (Intel Xeon)."]}}